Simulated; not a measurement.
{"formula": "C32H30CoN2O10", "space_group": "P-1", "property": "electric field gradients and quadrupole couplings", "method": {"name": "r²SCAN+rVV10", "program": "dft", "known_error": "In our tests on 74 crystals, none a known magnet or with a U, 83 quadrupole couplings lay typically 10% from the measured ones, but small ones can be far off, and in four salts with nearly degenerate d orbitals Fe's Mössbauer splittings were mostly 1.6 to 3 times too large."}, "notes": ["The gradients are for atoms at rest. Vzz is the tensor's principal value of largest size. A coupling is the size of eQVzz/h, for the isotope's tabulated quadrupole moment Q (Stone, IAEA, INDC(NDS)-0833, 2021). A site's number counts its element's sites in the structure's order.", "The gradients are those of the magnetic state, whose order, uneven filling of the orbitals or slight distortion can give a site a gradient or an asymmetry that the structure's symmetry forbids. Where it makes a site's atoms differ, the largest is given. An NQR line leaves out the hyperfine field of that order, which would split it.", "Our tests had no ²H, and no ¹⁴N in a molecule. Where water or a CH₃, NH₃ or NH₄ group turns, a measured coupling is an average, and can be far smaller.", "The remaining notes are on the crystal's structure and ground state.", "Without a U, the gap in r²SCAN+rVV10 of a compound with moments on an open d shell can be several times too narrow.", "r²SCAN+rVV10 can choose the wrong magnetic order, or give one to a crystal that really has none."], "caution": "Some of these results are doubtful; see the notes after them.", "structure": {"cell": {"a": 5.332, "b": 10.142, "c": 13.512, "alpha": 94.15, "beta": 100.11, "gamma": 99.21}, "sites": [["N", "2i", 0.0265, 0.9715, 0.8412], ["H", "2i", 0.0555, 0.5132, 0.1623], ["H", "2i", 0.0617, 0.6572, 0.5907], ["H", "2i", 0.1167, 0.1498, 0.5172], ["H", "2i", 0.2171, 0.9168, 0.5073], ["H", "2i", 0.1687, 0.7311, 0.773], ["H", "2i", 0.2575, 0.4723, 0.5197], ["H", "2i", 0.2765, 0.2179, 0.007], ["H", "2i", 0.3459, 0.133, 0.1943], ["H", "2i", 0.3585, 0.165, 0.3793], ["H", "2i", 0.3268, 0.5643, 0.0371], ["H", "2i", 0.4051, 0.0702, 0.859], ["H", "2i", 0.4181, 0.0571, 0.6776], ["H", "2i", 0.5107, 0.7062, 0.1163], ["H", "2i", 0.5072, 0.1344, 0.0067], ["H", "2i", 0.5095, 0.3666, 0.1127], ["Co", "1a", 0, 0, 0], ["C", "2i", 0.0293, 0.9448, 0.6327], ["C", "2i", 0.0295, 0.9347, 0.5218], ["C", "2i", 0.1177, 0.7243, 0.05], ["C", "2i", 0.1806, 0.093, 0.2259], ["C", "2i", 0.1863, 0.1096, 0.3291], ["C", "2i", 0.196, 0.6095, 0.6396], ["C", "2i", 0.2358, 0.0221, 0.8044], ["C", "2i", 0.2436, 0.0127, 0.7024], ["C", "2i", 0.2473, 0.5759, 0.1844], ["C", "2i", 0.2598, 0.6528, 0.7429], ["C", "2i", 0.319, 0.6444, 0.0949], ["C", "2i", 0.3057, 0.5075, 0.5994], ["C", "2i", 0.381, 0.6586, 0.3538], ["C", "2i", 0.4457, 0.5003, 0.2332], ["C", "2i", 0.4399, 0.5984, 0.8078], ["C", "2i", 0.4834, 0.4532, 0.665], ["O", "2i", 0.1155, 0.3289, 0.9647], ["O", "2i", 0.2012, 0.842, 0.0286], ["O", "2i", 0.2286, 0.6754, 0.265], ["O", "2i", 0.3433, 0.1363, 0.0306], ["O", "2i", 0.3946, 0.7306, 0.4306]], "relaxed_in": "r²SCAN+rVV10", "starting_structure": "a measured one from the Crystallography Open Database"}, "values": {"sites": {"N": {"Vzz_1e21_V_per_m2": -7.0, "asymmetry": 0.2, "isotope": "14N", "quadrupole_coupling_size_MHz": 3.46, "highest_NQR_line_MHz": 2.77}, "H1": {"Vzz_1e21_V_per_m2": 2.63, "asymmetry": 0.06, "isotope": "2H", "quadrupole_coupling_size_MHz": 0.182, "highest_NQR_line_MHz": 0.139}, "H2": {"Vzz_1e21_V_per_m2": 2.9, "asymmetry": 0.06, "isotope": "2H", "quadrupole_coupling_size_MHz": 0.2, "highest_NQR_line_MHz": 0.153}, "H3": {"Vzz_1e21_V_per_m2": 2.69, "asymmetry": 0.04, "isotope": "2H", "quadrupole_coupling_size_MHz": 0.186, "highest_NQR_line_MHz": 0.141}, "H4": {"Vzz_1e21_V_per_m2": 2.69, "asymmetry": 0.04, "isotope": "2H", "quadrupole_coupling_size_MHz": 0.186, "highest_NQR_line_MHz": 0.141}, "H5": {"Vzz_1e21_V_per_m2": 2.84, "asymmetry": 0.05, "isotope": "2H", "quadrupole_coupling_size_MHz": 0.197, "highest_NQR_line_MHz": 0.15}, "H6": {"Vzz_1e21_V_per_m2": 2.9, "asymmetry": 0.04, "isotope": "2H", "quadrupole_coupling_size_MHz": 0.201, "highest_NQR_line_MHz": 0.153}, "H7": {"Vzz_1e21_V_per_m2": 2.52, "asymmetry": 0.16, "isotope": "2H", "quadrupole_coupling_size_MHz": 0.174, "highest_NQR_line_MHz": 0.138}, "H8": {"Vzz_1e21_V_per_m2": 2.79, "asymmetry": 0.05, "isotope": "2H", "quadrupole_coupling_size_MHz": 0.193, "highest_NQR_line_MHz": 0.147}, "H9": {"Vzz_1e21_V_per_m2": 2.79, "asymmetry": 0.06, "isotope": "2H", "quadrupole_coupling_size_MHz": 0.193, "highest_NQR_line_MHz": 0.147}, "H10": {"Vzz_1e21_V_per_m2": 2.65, "asymmetry": 0.04, "isotope": "2H", "quadrupole_coupling_size_MHz": 0.183, "highest_NQR_line_MHz": 0.139}, "H11": {"Vzz_1e21_V_per_m2": 2.79, "asymmetry": 0.07, "isotope": "2H", "quadrupole_coupling_size_MHz": 0.193, "highest_NQR_line_MHz": 0.148}, "H12": {"Vzz_1e21_V_per_m2": 2.82, "asymmetry": 0.06, "isotope": "2H", "quadrupole_coupling_size_MHz": 0.195, "highest_NQR_line_MHz": 0.149}, "H13": {"Vzz_1e21_V_per_m2": 2.74, "asymmetry": 0.06, "isotope": "2H", "quadrupole_coupling_size_MHz": 0.19, "highest_NQR_line_MHz": 0.145}, "H14": {"Vzz_1e21_V_per_m2": 3.15, "asymmetry": 0.11, "isotope": "2H", "quadrupole_coupling_size_MHz": 0.217, "highest_NQR_line_MHz": 0.169}, "H15": {"Vzz_1e21_V_per_m2": 2.93, "asymmetry": 0.05, "isotope": "2H", "quadrupole_coupling_size_MHz": 0.202, "highest_NQR_line_MHz": 0.154}, "Co": {"Vzz_1e21_V_per_m2": 11.2, "asymmetry": 0.56, "Vzz_axis": "at 50° to its shortest bond (to O)", "isotope": "59Co", "quadrupole_coupling_size_MHz": 114, "highest_NQR_line_MHz": 23.6}, "C1": {"Vzz_1e21_V_per_m2": 4.0, "asymmetry": 0.14}, "C2": {"Vzz_1e21_V_per_m2": -1.09, "asymmetry": 0.8}, "C3": {"Vzz_1e21_V_per_m2": 3.86, "asymmetry": 0.43}, "C4": {"Vzz_1e21_V_per_m2": 3.3, "asymmetry": 0.82}, "C5": {"Vzz_1e21_V_per_m2": 2.79, "asymmetry": 0.09}, "C6": {"Vzz_1e21_V_per_m2": 2.92, "asymmetry": 0.04}, "C7": {"Vzz_1e21_V_per_m2": 3.08, "asymmetry": 0.8}, "C8": {"Vzz_1e21_V_per_m2": 2.79, "asymmetry": 0.1}, "C9": {"Vzz_1e21_V_per_m2": 4.4, "asymmetry": 0.22}, "C10": {"Vzz_1e21_V_per_m2": 3.34, "asymmetry": 0.04}, "C11": {"Vzz_1e21_V_per_m2": 0.85, "asymmetry": 0.89}, "C12": {"Vzz_1e21_V_per_m2": 3.21, "asymmetry": 0.1}, "C13": {"Vzz_1e21_V_per_m2": -3.52, "asymmetry": 0.77}, "C14": {"Vzz_1e21_V_per_m2": 3.11, "asymmetry": 0.39}, "C15": {"Vzz_1e21_V_per_m2": 2.8, "asymmetry": 0.08}, "C16": {"Vzz_1e21_V_per_m2": 2.15, "asymmetry": 0.61}, "O1": {"Vzz_1e21_V_per_m2": -12.2, "asymmetry": 0.48, "isotope": "17O", "quadrupole_coupling_size_MHz": 7.53, "highest_NQR_line_MHz": 2.17}, "O2": {"Vzz_1e21_V_per_m2": -10.9, "asymmetry": 0.93, "isotope": "17O", "quadrupole_coupling_size_MHz": 6.77, "highest_NQR_line_MHz": 1.81}, "O3": {"Vzz_1e21_V_per_m2": 14.9, "asymmetry": 0.51, "isotope": "17O", "quadrupole_coupling_size_MHz": 9.25, "highest_NQR_line_MHz": 2.65}, "O4": {"Vzz_1e21_V_per_m2": -11.9, "asymmetry": 0.77, "isotope": "17O", "quadrupole_coupling_size_MHz": 7.37, "highest_NQR_line_MHz": 2.02}, "O5": {"Vzz_1e21_V_per_m2": -14.2, "asymmetry": 0.07, "isotope": "17O", "quadrupole_coupling_size_MHz": 8.8, "highest_NQR_line_MHz": 2.64}}}, "ground_state": {"method": "r²SCAN+rVV10", "program": "dft", "energy_above_hull_meV_per_atom": 169, "magnetic_order": "ferromagnetic", "kind_of_order_is_decided_in_this_method": false}, "notes_on_the_results": {"notes": ["By Löwdin's projections, Co's d orbitals hold 7.25 electrons, and dxy + dx²−y² − (dxz + dyz)/2 − dz² is +0.42, with z along the axis of Vzz. These counts move charge from anions to cations, so they compare only between sites with like neighbours, and to about 0.03 electron. A positive imbalance makes Vzz more positive, but uneven p orbitals, which aren't counted, often outweigh it.", "Where the asymmetry is near 1, Vzz's sign and axis say little.", "The remaining notes are on the crystal's structure and ground state.", "Its volume ends 6% smaller than in the measured structure from which it began. The calculation leaves out thermal and zero-point expansion.", "The magnetic order is undecided, since the lowest states are too close to rank with confidence."]}, "run_times": {"this_property": ["r²SCAN+rVV10 single point with electric field gradients (75 atoms, 72 k-points, spin-polarised): 3.6 min on 16 vCPUs (AMD EPYC).", "r²SCAN+rVV10 single point (75 atoms, 72 k-points, spin-polarised): 5.2 min on 16 vCPUs (AMD EPYC).", "Together these used 2.4 vCPU-hours."]}}